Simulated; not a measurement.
{"material": "In on H-terminated diamond(001)", "family": "contacts to diamond", "design": {"semiconductor": "diamond", "face": "(001)", "contact": "In", "termination": "H"}, "name": "In on H-terminated diamond(001)", "semiconductor": "diamond", "semiconductor_face": "(001)", "contact": "In", "contact_structure": "body-centred tetragonal", "contact_space_group": "I4/mmm", "spin": "none, so any magnetic order is left out", "terminating_element": "H", "segregated_element": null, "method": "Periodic cells of alternating semiconductor and contact, each with two interfaces and its own orientation of the contact, which takes the strain. The learned potential PET-MAD chose each cell's endings and arrangement. Our DFT code then relaxed all but the semiconductor's middle in r²SCAN (PAW, 480 eV). A barrier joins r²SCAN's Fermi level to the bulk's HSE06 band edges through the electrostatic potential in that middle, with spin–orbit coupling in the valence edge. It and the interface energy are means of the cell's two interfaces. The interface energy is against the bulk semiconductor and the strained contact, whose strain energy is the learned potential's, at the chemical potentials given, which are in the middle of any range that is left free, and against the pure element for any added atoms. That with no reservoir has each cell at the potentials that favour it least, of those that the two crystals allow. A relaxation has settled once its forces are under 0.12 eV/Å and the next step promises under 0.03 eV, or once they are under 0.35 eV/Å and two steps have gained under 0.03 eV.", "check_against_measurements": {"summary": "This method failed its comparison with measurements on such contacts. Against published hole barriers of 38 contacts on bare or terminated diamond, it was 0.62 eV off (root mean square), and 0.31 eV too high on average. The difference between two contacts or terminations was 0.66 eV off, which ties with the 0.67 eV of predicting none. Compounds and interface energies are unchecked. That comparison came before terminated faces were made to keep their order, and a rerun of most of those cases was no better. The calculated gap is 5.30 eV, against a measured 5.47 (as quoted by Baumann and Nemanich, Journal of Applied Physics 83, 2072, 1998). So these values are this method's, and aren't known to be a real contact's.", "properties": {}}, "notes": ["every interface is clean and at 0 K; the search lets the outer 3 to 4 Å of each crystal mix, which for a reactive metal can take up most or all of the contact, as that may be only 11 Å thick", "the search is short and can miss the lowest arrangement, and the barriers have no image lowering or band bending", "the k-mesh is shifted to leave out the zone's centre, so states at a band's very edge aren't sampled; a negative barrier means that the Fermi level lies in the band, and its size is rough", "VASP supplied the band edges' small steps from the k-mesh to the true extrema, and the spin–orbit shift", "each face has one terminating atom for each of its outer atoms, and the search favoured arrangements that keep that layer on it under the contact"], "caution": "Some of these results are doubtful; see the notes after them.", "electron_barrier_eV": 4.89, "hole_barrier_eV": 0.41, "hse06_band_gap_eV": 5.3, "interface_energy_J_per_m2": 0.53, "interface_energy_with_no_reservoir_J_per_m2": 0.53, "values_are": "means over the cells", "cells_without_a_result": 0, "barrier_standard_error_eV": 0.08, "barrier_standard_error_is": "from the 0.14 eV by which such a contact's cells usually scatter", "chemical_potentials_against_the_elements_eV": {"C": 0.0, "In": 0.0}, "cells": [{"contact_face": "(001)", "contact_strains_percent": [-1.8, -1.8], "area_angstrom2": 50.7, "formula": "C184H16In30", "electron_barrier_eV": 4.89, "hole_barrier_eV": 0.41, "interface_energy_J_per_m2": 0.5, "k_mesh": [4, 4, 1], "largest_force_eV_per_angstrom": 0.119, "relaxation_settled": true, "thickest_mixed_layer_angstrom": 0.0, "contact_atoms": 30, "contact_atoms_over_3.6_angstrom_from_the_semiconductors": 30, "structure_from_the_learned_potential": {"lattice_angstrom": [[5.035, 5.035, 0.0], [-5.035, 5.035, 0.0], [1.172, 2.797, 40.834]], "species": ["In", "In", "In", "In", "In", "In", "In", "In", "In", "In", "H", "H", "H", "H", "H", "H", "H", "H", "C", "C", "C", "C", "C", "C", "C", "C", "C", "C", "C", "C", "C", "C", "C", "C", "C", "C", "C", "C", "C", "C", "C", "C", "C", "C", "C", "C", "C", "C", "C", "C", "C", "C", "C", "C", "C", "C", "C", "C", "C", "C", "C", "C", "C", "C", "C", "C", "C", "C", "C", "C", "C", "C", "C", "C", "C", "C", "C", "C", "C", "C", "C", "C", "C", "C", "C", "C", "C", "C", "C", "C", "C", "C", "C", "C", "C", "C", "C", "C", "C", "C", "C", "C", "C", "C", "C", "C", "C", "C", "C", "C", "C", "C", "C", "C", "C", "C", "C", "C", "C", "C", "C", "C", "C", "C", "C", "C", "C", "C", "C", "C", "C", "C", "C", "C", "C", "C", "C", "C", "C", "C", "C", "C", "C", "C", "C", "C", "C", "C", "C", "C", "C", "C", "C", "C", "C", "C", "C", "C", "C", "C", "C", "C", "C", "C", "C", "C", "C", "C", "C", "C", "C", "C", "C", "C", "C", "C", "C", "C", "C", "C", "C", "C", "C", "C", "C", "C", "C", "C", "C", "C", "C", "C", "C", "C", "C", "C", "C", "C", "C", "C", "C", "C", "H", "H", "H", "H", "H", "H", "H", "H", "In", "In", "In", "In", "In", "In", "In", "In", "In", "In", "In", "In", "In", "In", "In", "In", "In", "In", "In", "In"], "cartesian_positions_angstrom": [[0.885, 2.667, -16.58], [-2.141, 3.676, -16.577], [1.895, 5.691, -16.575], [-1.127, 6.696, -16.574], [-0.122, 9.714, -16.571], [-0.105, 4.684, -14.059], [-1.113, 1.671, -14.044], [2.926, 3.663, -14.049], [-3.141, 5.679, -14.041], [0.913, 7.692, -14.017], [0.012, 8.826, -10.705], [-2.5, 3.8, -10.723], [0.007, 6.277, -10.717], [2.526, 6.281, -10.713], [-0.011, 3.801, -10.716], [-2.521, 6.278, -10.719], [2.509, 3.792, -10.709], [-0.0, 1.238, -10.715], [0.003, 9.263, -9.704], [-2.516, 4.229, -9.718], [-0.0, 4.234, -9.714], [0.004, 5.85, -9.71], [2.522, 5.844, -9.711], [-2.515, 5.849, -9.714], [0.002, 0.805, -9.711], [2.52, 4.227, -9.707], [3.782, 3.871, -8.896], [1.257, 3.867, -8.9], [-1.257, 3.873, -8.906], [-3.77, 3.87, -8.9], [-1.258, 6.204, -8.897], [1.267, 6.202, -8.901], [3.778, 6.2, -8.902], [-3.778, 6.202, -8.897], [-1.258, 2.519, -8.093], [1.255, 2.52, -8.085], [1.263, 7.552, -8.092], [-1.258, 7.555, -8.088], [1.263, 5.035, -7.912], [3.775, 5.035, -7.91], [-1.255, 5.037, -7.913], [-3.774, 5.034, -7.91], [0.001, 2.515, -7.163], [-2.519, 7.558, -7.165], [0.001, 7.551, -7.165], [-2.516, 2.518, -7.167], [0.002, 5.033, -7.061], [2.522, 5.036, -7.062], [-2.516, 5.039, -7.061], [-0.001, -0.003, -7.062], [0.004, 3.76, -6.224], [2.519, 3.766, -6.22], [2.518, 6.31, -6.225], [-2.515, 6.312, -6.222], [-0.0, 6.306, -6.224], [-2.517, 3.759, -6.226], [-0.003, 8.796, -6.225], [-0.005, 1.273, -6.226], [1.26, 3.765, -5.331], [-1.256, 6.31, -5.334], [-1.259, 1.27, -5.335], [1.259, 1.275, -5.339], [1.259, 6.305, -5.337], [-1.26, 8.793, -5.332], [1.257, 8.793, -5.334], [-1.258, 3.763, -5.333], [1.259, 5.038, -4.449], [-1.262, 5.036, -4.449], [-1.257, 7.551, -4.437], [-3.778, 5.035, -4.457], [3.778, 5.035, -4.457], [-1.259, 2.514, -4.443], [1.256, 7.546, -4.44], [1.264, 2.519, -4.443], [0.0, 0.0, -3.561], [0.0, 2.518, -3.561], [-2.518, 2.518, -3.561], [-2.518, 5.036, -3.561], [2.518, 2.518, -3.561], [2.518, 5.036, -3.561], [0.0, 5.036, -3.561], [0.0, 7.553, -3.561], [0.0, 1.259, -2.67], [0.0, 3.777, -2.67], [-2.518, 3.777, -2.67], [-2.518, 6.294, -2.67], [2.518, 3.777, -2.67], [2.518, 6.294, -2.67], [0.0, 6.294, -2.67], [0.0, 8.812, -2.67], [-3.777, 3.777, -1.78], [1.259, 1.259, -1.78], [-1.259, 1.259, -1.78], [-1.259, 3.777, -1.78], [-1.259, 6.294, -1.78], [3.777, 3.777, -1.78], [1.259, 3.777, -1.78], [1.259, 6.294, -1.78], [-3.777, 5.036, -0.89], [1.259, 2.518, -0.89], [-1.259, 2.518, -0.89], [-1.259, 5.036, -0.89], [-1.259, 7.553, -0.89], [3.777, 5.036, -0.89], [1.259, 5.036, -0.89], [1.259, 7.553, -0.89], [-2.518, 2.518, 0.0], [-2.518, 5.036, 0.0], [0.0, 0.0, 0.0], [0.0, 2.518, 0.0], [0.0, 5.036, 0.0], [0.0, 7.553, 0.0], [2.518, 2.518, 0.0], [2.518, 5.036, 0.0], [-2.518, 3.777, 0.89], [-2.518, 6.294, 0.89], [0.0, 1.259, 0.89], [0.0, 3.777, 0.89], [0.0, 6.294, 0.89], [0.0, 8.812, 0.89], [2.518, 3.777, 0.89], [2.518, 6.294, 0.89], [-1.259, 1.259, 1.78], [-1.259, 3.777, 1.78], [-3.777, 3.777, 1.78], [1.259, 1.259, 1.78], [1.259, 3.777, 1.78], [1.259, 6.294, 1.78], [-1.259, 6.294, 1.78], [3.777, 3.777, 1.78], [-1.259, 2.518, 2.67], [-1.259, 5.036, 2.67], [-3.777, 5.036, 2.67], [1.259, 2.518, 2.67], [1.259, 5.036, 2.67], [1.259, 7.553, 2.67], [-1.259, 7.553, 2.67], [3.777, 5.036, 2.67], [0.0, 0.0, 3.561], [0.0, 2.518, 3.561], [-2.518, 2.518, 3.561], [-2.518, 5.036, 3.561], [2.518, 2.518, 3.561], [2.518, 5.036, 3.561], [0.0, 5.036, 3.561], [0.0, 7.553, 3.561], [-2.519, 3.777, 4.444], [2.518, 6.293, 4.443], [2.52, 3.777, 4.443], [-2.52, 6.296, 4.444], [0.002, 8.813, 4.456], [0.003, 3.775, 4.456], [-0.005, 6.296, 4.454], [-0.004, 1.258, 4.456], [-3.76, 3.776, 5.339], [1.278, 3.775, 5.338], [3.764, 3.778, 5.339], [-1.278, 6.297, 5.338], [3.758, 6.291, 5.339], [1.272, 6.294, 5.336], [-1.274, 3.775, 5.338], [-3.765, 6.293, 5.336], [1.27, 2.514, 6.225], [-1.281, 2.514, 6.227], [-1.276, 5.037, 6.226], [1.268, 7.553, 6.23], [1.273, 5.036, 6.226], [3.758, 5.033, 6.231], [-1.279, 7.552, 6.226], [-3.764, 5.036, 6.228], [-0.002, 5.036, 7.062], [-0.004, 2.51, 7.06], [-0.008, 7.554, 7.065], [-0.003, 10.069, 7.066], [2.515, 7.551, 7.171], [2.514, 5.034, 7.171], [-2.523, 7.55, 7.166], [-2.521, 5.036, 7.168], [-0.001, 3.775, 7.906], [-0.006, 6.294, 7.912], [-0.007, 1.256, 7.916], [-0.006, 8.811, 7.912], [2.514, 3.774, 8.093], [-2.516, 3.776, 8.09], [2.513, 6.294, 8.094], [-2.521, 6.291, 8.094], [1.162, 3.778, 8.9], [-1.17, 8.81, 8.902], [1.163, 6.297, 8.899], [-1.172, 6.298, 8.906], [1.163, 1.257, 8.902], [-1.172, 1.259, 8.907], [1.161, 8.813, 8.897], [-1.168, 3.779, 8.901], [0.804, 2.518, 9.707], [0.804, 5.035, 9.705], [-0.82, 7.554, 9.718], [4.218, 5.032, 9.716], [0.797, 7.555, 9.706], [-0.818, 2.519, 9.71], [-4.232, 5.037, 9.704], [-0.819, 5.035, 9.712], [1.231, 2.506, 10.712], [1.238, 5.03, 10.708], [-1.246, 7.554, 10.723], [3.788, 5.041, 10.722], [1.217, 7.564, 10.717], [-1.252, 2.516, 10.711], [-3.804, 5.031, 10.709], [-1.25, 5.039, 10.715], [-2.08, 3.433, 14.037], [1.974, 5.445, 14.052], [-0.057, 9.455, 14.058], [0.949, 2.419, 14.076], [-1.056, 6.438, 14.076], [-1.047, 1.414, 16.587], [-0.038, 4.432, 16.59], [0.974, 7.453, 16.591], [-3.061, 5.436, 16.594], [2.985, 3.426, 16.596], [1.018, 2.432, 19.129], [0.01, 9.483, 19.126], [-0.996, 6.461, 19.128], [-2.002, 3.44, 19.126], [2.024, 5.454, 19.126], [0.023, 4.452, 21.727], [-0.985, 1.432, 21.725], [3.044, 3.446, 21.726], [-2.999, 5.459, 21.726], [1.029, 7.474, 21.725]]}, "structure_relaxed_in_r2scan": {"lattice_angstrom": [[5.035, 5.035, 0.0], [-5.035, 5.035, 0.0], [1.247, 2.794, 41.299]], "species": ["In", "In", "In", "In", "In", "In", "In", "In", "In", "In", "H", "H", "H", "H", "H", "H", "H", "H", "C", "C", "C", "C", "C", "C", "C", "C", "C", "C", "C", "C", "C", "C", "C", "C", "C", "C", "C", "C", "C", "C", "C", "C", "C", "C", "C", "C", "C", "C", "C", "C", "C", "C", "C", "C", "C", "C", "C", "C", "C", "C", "C", "C", "C", "C", "C", "C", "C", "C", "C", "C", "C", "C", "C", "C", "C", "C", "C", "C", "C", "C", "C", "C", "C", "C", "C", "C", "C", "C", "C", "C", "C", "C", "C", "C", "C", "C", "C", "C", "C", "C", "C", "C", "C", "C", "C", "C", "C", "C", "C", "C", "C", "C", "C", "C", "C", "C", "C", "C", "C", "C", "C", "C", "C", "C", "C", "C", "C", "C", "C", "C", "C", "C", "C", "C", "C", "C", "C", "C", "C", "C", "C", "C", "C", "C", "C", "C", "C", "C", "C", "C", "C", "C", "C", "C", "C", "C", "C", "C", "C", "C", "C", "C", "C", "C", "C", "C", "C", "C", "C", "C", "C", "C", "C", "C", "C", "C", "C", "C", "C", "C", "C", "C", "C", "C", "C", "C", "C", "C", "C", "C", "C", "C", "C", "C", "C", "C", "C", "C", "C", "C", "C", "C", "H", "H", "H", "H", "H", "H", "H", "H", "In", "In", "In", "In", "In", "In", "In", "In", "In", "In", "In", "In", "In", "In", "In", "In", "In", "In", "In", "In"], "cartesian_positions_angstrom": [[0.866, 2.671, -16.603], [-2.154, 3.678, -16.608], [1.876, 5.693, -16.604], [-1.145, 6.698, -16.604], [-0.139, 9.719, -16.604], [-0.067, 4.679, -13.966], [-1.077, 1.662, -13.961], [2.962, 3.667, -13.97], [-3.096, 5.682, -13.97], [0.944, 7.694, -13.958], [0.001, 8.837, -10.732], [-2.518, 3.798, -10.729], [0.0, 6.273, -10.73], [2.516, 6.27, -10.729], [0.004, 3.793, -10.727], [-2.516, 6.276, -10.725], [2.516, 3.796, -10.727], [0.004, 1.24, -10.728], [0.0, 9.26, -9.722], [-2.517, 4.224, -9.72], [0.002, 4.223, -9.721], [0.0, 5.846, -9.723], [2.518, 5.845, -9.72], [-2.517, 5.846, -9.719], [0.001, 0.811, -9.722], [2.518, 4.224, -9.719], [3.776, 3.866, -8.91], [1.26, 3.866, -8.91], [-1.257, 3.866, -8.91], [-3.777, 3.866, -8.912], [-1.257, 6.205, -8.912], [1.258, 6.204, -8.911], [3.778, 6.205, -8.911], [-3.776, 6.205, -8.912], [-1.258, 2.517, -8.102], [1.259, 2.517, -8.103], [1.257, 7.553, -8.103], [-1.26, 7.553, -8.103], [1.258, 5.035, -7.917], [3.778, 5.036, -7.918], [-1.26, 5.036, -7.918], [-3.777, 5.035, -7.919], [-0.0, 2.517, -7.175], [-2.518, 7.554, -7.176], [-0.0, 7.555, -7.177], [-2.519, 2.517, -7.176], [-0.001, 5.037, -7.065], [2.517, 5.036, -7.067], [-2.518, 5.036, -7.066], [0.001, 0.002, -7.067], [0.0, 3.763, -6.23], [2.517, 3.763, -6.23], [2.517, 6.308, -6.23], [-2.518, 6.309, -6.23], [-0.0, 6.311, -6.23], [-2.519, 3.763, -6.23], [-0.0, 8.8, -6.229], [-0.0, 1.272, -6.228], [1.259, 3.763, -5.34], [-1.259, 6.31, -5.34], [-1.26, 1.276, -5.34], [1.258, 1.275, -5.34], [1.259, 6.31, -5.341], [-1.26, 8.797, -5.34], [1.259, 8.796, -5.34], [-1.259, 3.764, -5.342], [1.259, 5.036, -4.456], [-1.258, 5.037, -4.456], [-1.259, 7.553, -4.444], [-3.776, 5.036, -4.456], [3.776, 5.036, -4.455], [-1.259, 2.521, -4.446], [1.259, 7.553, -4.445], [1.258, 2.519, -4.445], [0.0, 0.0, -3.561], [0.0, 2.518, -3.561], [-2.518, 2.518, -3.561], [-2.518, 5.036, -3.561], [2.518, 2.518, -3.561], [2.518, 5.036, -3.561], [0.0, 5.036, -3.561], [0.0, 7.553, -3.561], [0.0, 1.259, -2.67], [0.0, 3.777, -2.67], [-2.518, 3.777, -2.67], [-2.518, 6.294, -2.67], [2.518, 3.777, -2.67], [2.518, 6.294, -2.67], [0.0, 6.294, -2.67], [0.0, 8.812, -2.67], [-3.777, 3.777, -1.78], [1.259, 1.259, -1.78], [-1.259, 1.259, -1.78], [-1.259, 3.777, -1.78], [-1.259, 6.294, -1.78], [3.777, 3.777, -1.78], [1.259, 3.777, -1.78], [1.259, 6.294, -1.78], [-3.777, 5.036, -0.89], [1.259, 2.518, -0.89], [-1.259, 2.518, -0.89], [-1.259, 5.036, -0.89], [-1.259, 7.553, -0.89], [3.777, 5.036, -0.89], [1.259, 5.036, -0.89], [1.259, 7.553, -0.89], [-2.518, 2.518, 0.0], [-2.518, 5.036, 0.0], [0.0, 0.0, 0.0], [0.0, 2.518, 0.0], [0.0, 5.036, 0.0], [0.0, 7.553, 0.0], [2.518, 2.518, 0.0], [2.518, 5.036, 0.0], [-2.518, 3.777, 0.89], [-2.518, 6.294, 0.89], [0.0, 1.259, 0.89], [0.0, 3.777, 0.89], [0.0, 6.294, 0.89], [0.0, 8.812, 0.89], [2.518, 3.777, 0.89], [2.518, 6.294, 0.89], [-1.259, 1.259, 1.78], [-1.259, 3.777, 1.78], [-3.777, 3.777, 1.78], [1.259, 1.259, 1.78], [1.259, 3.777, 1.78], [1.259, 6.294, 1.78], [-1.259, 6.294, 1.78], [3.777, 3.777, 1.78], [-1.259, 2.518, 2.67], [-1.259, 5.036, 2.67], [-3.777, 5.036, 2.67], [1.259, 2.518, 2.67], [1.259, 5.036, 2.67], [1.259, 7.553, 2.67], [-1.259, 7.553, 2.67], [3.777, 5.036, 2.67], [0.0, 0.0, 3.561], [0.0, 2.518, 3.561], [-2.518, 2.518, 3.561], [-2.518, 5.036, 3.561], [2.518, 2.518, 3.561], [2.518, 5.036, 3.561], [0.0, 5.036, 3.561], [0.0, 7.553, 3.561], [-2.519, 3.776, 4.444], [2.518, 6.295, 4.445], [2.517, 3.777, 4.444], [-2.518, 6.294, 4.444], [-0.002, 8.812, 4.456], [-0.002, 3.777, 4.457], [0.001, 6.294, 4.457], [0.0, 1.259, 4.456], [-3.763, 3.776, 5.341], [1.274, 3.776, 5.34], [3.759, 3.776, 5.341], [-1.274, 6.294, 5.341], [3.762, 6.293, 5.342], [1.275, 6.294, 5.342], [-1.276, 3.775, 5.34], [-3.761, 6.293, 5.342], [1.273, 2.518, 6.231], [-1.272, 2.518, 6.23], [-1.272, 5.034, 6.229], [1.273, 7.553, 6.231], [1.272, 5.034, 6.23], [3.761, 5.034, 6.231], [-1.272, 7.554, 6.231], [-3.763, 5.034, 6.231], [-0.001, 5.036, 7.067], [0.0, 2.519, 7.067], [0.001, 7.552, 7.067], [-0.0, 10.071, 7.066], [2.518, 7.553, 7.176], [2.516, 5.034, 7.177], [-2.517, 7.552, 7.177], [-2.516, 5.033, 7.176], [-0.003, 3.776, 7.918], [-0.001, 6.294, 7.919], [-0.001, 1.259, 7.916], [-0.001, 8.812, 7.917], [2.518, 3.776, 8.104], [-2.519, 3.776, 8.106], [2.517, 6.294, 8.104], [-2.519, 6.293, 8.102], [1.167, 3.777, 8.909], [-1.169, 8.814, 8.91], [1.168, 6.295, 8.911], [-1.17, 6.292, 8.91], [1.168, 1.259, 8.909], [-1.169, 1.259, 8.91], [1.167, 8.812, 8.911], [-1.17, 3.776, 8.912], [0.808, 2.518, 9.716], [0.807, 5.036, 9.717], [-0.812, 7.552, 9.718], [4.222, 5.037, 9.721], [0.812, 7.554, 9.722], [-0.812, 2.517, 9.722], [-4.226, 5.036, 9.721], [-0.813, 5.036, 9.722], [1.238, 2.52, 10.723], [1.232, 5.035, 10.726], [-1.242, 7.552, 10.724], [3.794, 5.038, 10.728], [1.241, 7.552, 10.729], [-1.236, 2.518, 10.732], [-3.798, 5.039, 10.728], [-1.238, 5.033, 10.73], [-2.149, 3.407, 13.935], [1.888, 5.422, 13.95], [-0.132, 9.44, 13.944], [0.873, 2.398, 13.947], [-1.14, 6.422, 13.945], [-1.061, 1.394, 16.581], [-0.054, 4.413, 16.582], [0.954, 7.434, 16.587], [-3.075, 5.42, 16.583], [2.969, 3.405, 16.584], [1.087, 2.437, 19.267], [0.08, 9.489, 19.269], [-0.928, 6.464, 19.268], [-1.934, 3.444, 19.263], [2.094, 5.458, 19.267], [0.034, 4.484, 22.006], [-0.973, 1.464, 22.006], [3.056, 3.479, 21.996], [-2.987, 5.493, 22.006], [1.043, 7.506, 21.997]]}}, {"contact_face": "(211)", "contact_strains_percent": [6.7, -5.6], "area_angstrom2": 38.0, "formula": "C120H12In18", "electron_barrier_eV": 4.91, "hole_barrier_eV": 0.38, "interface_energy_J_per_m2": 0.53, "k_mesh": [6, 4, 1], "largest_force_eV_per_angstrom": 0.159, "relaxation_settled": true, "thickest_mixed_layer_angstrom": 0.0, "contact_atoms": 18, "contact_atoms_over_3.6_angstrom_from_the_semiconductors": 18, "structure_from_the_learned_potential": {"lattice_angstrom": [[2.518, 5.035, 0.0], [-5.035, 5.035, 0.0], [-1.462, 4.221, 35.72]], "species": ["In", "In", "In", "In", "In", "In", "H", "H", "H", "H", "H", "H", "C", "C", "C", "C", "C", "C", "C", "C", "C", "C", "C", "C", "C", "C", "C", "C", "C", "C", "C", "C", "C", "C", "C", "C", "C", "C", "C", "C", "C", "C", "C", "C", "C", "C", "C", "C", "C", "C", "C", "C", "C", "C", "C", "C", "C", "C", "C", "C", "C", "C", "C", "C", "C", "C", "C", "C", "C", "C", "C", "C", "C", "C", "C", "C", "C", "C", "C", "C", "C", "C", "C", "C", "C", "C", "C", "C", "C", "C", "C", "C", "C", "C", "C", "C", "C", "C", "C", "C", "C", "C", "C", "C", "C", "C", "C", "C", "C", "C", "C", "C", "C", "C", "C", "C", "C", "C", "C", "C", "C", "C", "C", "C", "C", "C", "C", "C", "C", "C", "C", "C", "H", "H", "H", "H", "H", "H", "In", "In", "In", "In", "In", "In", "In", "In", "In", "In", "In", "In"], "cartesian_positions_angstrom": [[-3.992, 3.031, -14.928], [-1.479, 0.043, -14.513], [-1.971, 5.172, -13.228], [0.568, 2.12, -12.899], [-2.405, 2.163, -12.236], [-4.809, 4.099, -11.973], [1.264, 5.068, -8.948], [-1.253, 5.045, -8.942], [-1.252, 7.548, -8.945], [-1.267, 2.491, -8.94], [-3.779, 7.54, -8.945], [-3.781, 5.046, -8.94], [-1.255, 5.488, -7.944], [1.262, 5.487, -7.94], [-3.771, 7.107, -7.941], [-1.256, 7.11, -7.944], [-1.258, 2.065, -7.935], [-3.773, 5.485, -7.94], [0.003, 5.134, -7.128], [0.002, 2.421, -7.13], [0.0, 7.458, -7.124], [-2.513, 5.13, -7.132], [0.002, 0.093, -7.128], [-2.512, 7.456, -7.129], [0.003, 3.778, -6.317], [-2.513, 3.781, -6.315], [-2.52, 8.807, -6.315], [0.003, 6.292, -6.138], [-2.517, 6.292, -6.142], [0.004, 1.257, -6.146], [-3.776, 3.778, -5.388], [-1.255, 3.776, -5.387], [1.26, 3.774, -5.386], [-1.258, 6.292, -5.294], [1.266, 6.296, -5.298], [-3.778, 6.289, -5.295], [-1.26, 5.027, -4.448], [-3.778, 5.026, -4.448], [-1.257, 7.559, -4.451], [1.257, 2.52, -4.451], [-1.258, 2.528, -4.45], [1.261, 5.027, -4.453], [0.0, 0.0, -3.561], [0.0, 2.518, -3.561], [0.0, 5.036, -3.561], [0.0, 7.553, -3.561], [-2.518, 5.036, -3.561], [-2.518, 7.553, -3.561], [0.0, 1.259, -2.67], [0.0, 3.777, -2.67], [0.0, 6.294, -2.67], [-2.518, 3.777, -2.67], [-2.518, 6.294, -2.67], [-2.518, 8.812, -2.67], [-1.259, 8.812, -1.78], [-3.777, 6.294, -1.78], [1.259, 3.777, -1.78], [-1.259, 1.259, -1.78], [-1.259, 3.777, -1.78], [-1.259, 6.294, -1.78], [-3.777, 5.036, -0.89], [-3.777, 7.553, -0.89], [1.259, 5.036, -0.89], [-1.259, 2.518, -0.89], [-1.259, 5.036, -0.89], [-1.259, 7.553, -0.89], [0.0, 7.553, 0.0], [-2.518, 5.036, 0.0], [-2.518, 7.553, 0.0], [0.0, 0.0, 0.0], [0.0, 2.518, 0.0], [0.0, 5.036, 0.0], [-2.518, 3.777, 0.89], [-2.518, 6.294, 0.89], [-2.518, 8.812, 0.89], [0.0, 1.259, 0.89], [0.0, 3.777, 0.89], [0.0, 6.294, 0.89], [-1.259, 1.259, 1.78], [-1.259, 3.777, 1.78], [-1.259, 6.294, 1.78], [-1.259, 8.812, 1.78], [-3.777, 6.294, 1.78], [1.259, 3.777, 1.78], [-1.259, 2.518, 2.67], [-1.259, 5.036, 2.67], [-1.259, 7.553, 2.67], [-3.777, 5.036, 2.67], [-3.777, 7.553, 2.67], [1.259, 5.036, 2.67], [0.0, 0.0, 3.561], [0.0, 2.518, 3.561], [0.0, 5.036, 3.561], [-2.518, 2.518, 3.561], [-2.518, 5.036, 3.561], [-2.518, 7.553, 3.561], [0.004, 6.31, 4.44], [-0.003, 1.272, 4.449], [-2.516, 3.763, 4.449], [0.0, 3.762, 4.446], [-2.525, 6.31, 4.453], [-2.525, 8.795, 4.454], [-1.256, 6.306, 5.328], [-1.259, 8.8, 5.336], [-1.258, 3.763, 5.332], [-3.783, 6.313, 5.337], [1.252, 3.755, 5.337], [-1.26, 1.272, 5.331], [-3.777, 5.041, 6.176], [-1.259, 5.037, 6.172], [1.255, 5.033, 6.173], [-1.267, 2.513, 6.275], [-1.262, 7.548, 6.278], [1.248, 2.516, 6.281], [-0.003, 5.034, 7.025], [-5.04, 5.039, 7.027], [-2.516, 5.035, 7.025], [-2.525, 2.513, 7.201], [-2.525, 7.551, 7.202], [-0.007, 2.517, 7.205], [-0.01, 3.872, 8.007], [-2.526, 3.866, 8.006], [-2.526, 6.205, 8.016], [-0.008, 1.166, 8.014], [-2.526, 8.904, 8.009], [-0.003, 6.199, 8.006], [-3.786, 5.838, 8.828], [1.25, 4.228, 8.813], [-1.264, 5.852, 8.816], [-3.785, 4.218, 8.822], [-1.263, 4.227, 8.823], [1.248, 5.838, 8.814], [-3.783, 6.283, 9.826], [-1.27, 6.308, 9.809], [1.251, 3.778, 9.81], [-3.786, 3.8, 9.832], [-1.261, 3.813, 9.835], [1.256, 6.24, 9.831], [-2.411, 2.239, 13.152], [-5.059, 5.315, 12.926], [-2.873, 7.294, 13.816], [-0.334, 4.265, 14.17], [-3.328, 4.334, 15.448], [-0.814, 1.369, 15.86], [1.258, 3.381, 16.97], [-1.341, 6.306, 16.747], [-4.381, 5.338, 18.469], [-1.874, 3.265, 18.184], [-2.41, 7.335, 19.904], [0.041, 5.231, 19.668]]}, "structure_relaxed_in_r2scan": {"lattice_angstrom": [[2.518, 5.035, 0.0], [-5.035, 5.035, 0.0], [-1.919, 4.578, 35.497]], "species": ["In", "In", "In", "In", "In", "In", "H", "H", "H", "H", "H", "H", "C", "C", "C", "C", "C", "C", "C", "C", "C", "C", "C", "C", "C", "C", "C", "C", "C", "C", "C", "C", "C", "C", "C", "C", "C", "C", "C", "C", "C", "C", "C", "C", "C", "C", "C", "C", "C", "C", "C", "C", "C", "C", "C", "C", "C", "C", "C", "C", "C", "C", "C", "C", "C", "C", "C", "C", "C", "C", "C", "C", "C", "C", "C", "C", "C", "C", "C", "C", "C", "C", "C", "C", "C", "C", "C", "C", "C", "C", "C", "C", "C", "C", "C", "C", "C", "C", "C", "C", "C", "C", "C", "C", "C", "C", "C", "C", "C", "C", "C", "C", "C", "C", "C", "C", "C", "C", "C", "C", "C", "C", "C", "C", "C", "C", "C", "C", "C", "C", "C", "C", "H", "H", "H", "H", "H", "H", "In", "In", "In", "In", "In", "In", "In", "In", "In", "In", "In", "In"], "cartesian_positions_angstrom": [[-3.784, 3.454, -14.934], [-1.673, -0.334, -14.229], [-2.043, 5.434, -13.022], [0.38, 1.908, -12.624], [-2.451, 2.455, -12.217], [-5.002, 3.98, -11.794], [1.257, 5.06, -8.949], [-1.26, 5.054, -8.95], [-1.259, 7.532, -8.949], [-1.259, 2.499, -8.95], [-3.778, 7.537, -8.951], [-3.775, 5.061, -8.948], [-1.26, 5.482, -7.943], [1.259, 5.485, -7.94], [-3.776, 7.11, -7.943], [-1.258, 7.105, -7.941], [-1.26, 2.071, -7.942], [-3.776, 5.487, -7.939], [-0.001, 5.126, -7.133], [-0.001, 2.429, -7.135], [0.0, 7.465, -7.132], [-2.518, 5.125, -7.132], [-0.0, 0.091, -7.132], [-2.517, 7.463, -7.132], [0.001, 3.776, -6.322], [-2.518, 3.776, -6.318], [-2.521, 8.812, -6.321], [0.002, 6.295, -6.144], [-2.515, 6.295, -6.144], [0.002, 1.26, -6.145], [-3.78, 3.778, -5.393], [-1.257, 3.777, -5.392], [1.257, 3.777, -5.391], [-1.257, 6.294, -5.294], [1.261, 6.295, -5.295], [-3.775, 6.294, -5.295], [-1.259, 5.027, -4.45], [-3.777, 5.027, -4.45], [-1.258, 7.563, -4.451], [1.258, 2.526, -4.451], [-1.258, 2.526, -4.45], [1.26, 5.028, -4.451], [0.0, 0.0, -3.561], [0.0, 2.518, -3.561], [0.0, 5.036, -3.561], [0.0, 7.553, -3.561], [-2.518, 5.036, -3.561], [-2.518, 7.553, -3.561], [0.0, 1.259, -2.67], [0.0, 3.777, -2.67], [0.0, 6.294, -2.67], [-2.518, 3.777, -2.67], [-2.518, 6.294, -2.67], [-2.518, 8.812, -2.67], [-1.259, 8.812, -1.78], [-3.777, 6.294, -1.78], [1.259, 3.777, -1.78], [-1.259, 1.259, -1.78], [-1.259, 3.777, -1.78], [-1.259, 6.294, -1.78], [-3.777, 5.036, -0.89], [-3.777, 7.553, -0.89], [1.259, 5.036, -0.89], [-1.259, 2.518, -0.89], [-1.259, 5.036, -0.89], [-1.259, 7.553, -0.89], [0.0, 7.553, 0.0], [-2.518, 5.036, 0.0], [-2.518, 7.553, 0.0], [0.0, 0.0, 0.0], [0.0, 2.518, 0.0], [0.0, 5.036, 0.0], [-2.518, 3.777, 0.89], [-2.518, 6.294, 0.89], [-2.518, 8.812, 0.89], [0.0, 1.259, 0.89], [0.0, 3.777, 0.89], [0.0, 6.294, 0.89], [-1.259, 1.259, 1.78], [-1.259, 3.777, 1.78], [-1.259, 6.294, 1.78], [-1.259, 8.812, 1.78], [-3.777, 6.294, 1.78], [1.259, 3.777, 1.78], [-1.259, 2.518, 2.67], [-1.259, 5.036, 2.67], [-1.259, 7.553, 2.67], [-3.777, 5.036, 2.67], [-3.777, 7.553, 2.67], [1.259, 5.036, 2.67], [0.0, 0.0, 3.561], [0.0, 2.518, 3.561], [0.0, 5.036, 3.561], [-2.518, 2.518, 3.561], [-2.518, 5.036, 3.561], [-2.518, 7.553, 3.561], [0.003, 6.308, 4.451], [-0.0, 1.273, 4.45], [-2.515, 3.763, 4.451], [0.002, 3.763, 4.45], [-2.518, 6.309, 4.451], [-2.519, 8.797, 4.451], [-1.257, 6.308, 5.338], [-1.258, 8.799, 5.339], [-1.256, 3.763, 5.341], [-3.777, 6.311, 5.34], [1.259, 3.764, 5.342], [-1.257, 1.275, 5.342], [-3.773, 5.037, 6.177], [-1.259, 5.037, 6.178], [1.26, 5.037, 6.179], [-1.26, 2.519, 6.289], [-1.255, 7.553, 6.284], [1.259, 2.52, 6.286], [0.0, 5.037, 7.03], [-5.033, 5.032, 7.028], [-2.516, 5.037, 7.032], [-2.519, 2.518, 7.217], [-2.514, 7.552, 7.21], [0.001, 2.522, 7.213], [0.002, 3.87, 8.024], [-2.517, 3.868, 8.023], [-2.515, 6.205, 8.024], [-0.0, 1.169, 8.016], [-2.518, 8.902, 8.02], [0.001, 6.204, 8.024], [-3.777, 5.85, 8.829], [1.262, 4.222, 8.834], [-1.258, 5.85, 8.836], [-3.779, 4.227, 8.828], [-1.258, 4.227, 8.833], [1.261, 5.844, 8.826], [-3.774, 6.28, 9.837], [-1.26, 6.282, 9.842], [1.265, 3.794, 9.843], [-3.781, 3.799, 9.836], [-1.258, 3.801, 9.842], [1.26, 6.274, 9.833], [-2.185, 1.868, 13.186], [-4.68, 5.342, 12.776], [-2.518, 7.412, 13.602], [-0.088, 3.932, 14.004], [-3.001, 4.578, 15.22], [-0.867, 0.815, 15.915], [1.097, 2.913, 16.88], [-1.173, 6.695, 16.642], [-4.772, 4.97, 18.588], [-1.804, 3.807, 17.883], [-2.907, 7.131, 19.838], [-0.118, 5.921, 19.582]]}}, {"contact_face": "(100)", "contact_strains_percent": [3.5, 0.7], "area_angstrom2": 50.7, "formula": "C168H16In27", "electron_barrier_eV": 4.87, "hole_barrier_eV": 0.42, "interface_energy_J_per_m2": 0.57, "k_mesh": [6, 4, 1], "largest_force_eV_per_angstrom": 0.188, "relaxation_settled": false, "thickest_mixed_layer_angstrom": 0.0, "contact_atoms": 27, "contact_atoms_over_3.6_angstrom_from_the_semiconductors": 27, "structure_from_the_learned_potential": {"lattice_angstrom": [[5.035, 0.0, 0.0], [0.0, 10.071, 0.0], [-2.282, 0.784, 37.827]], "species": ["In", "In", "In", "In", "In", "In", "In", "In", "In", "H", "H", "H", "H", "H", "H", "H", "H", "C", "C", "C", "C", "C", "C", "C", "C", "C", "C", "C", "C", "C", "C", "C", "C", "C", "C", "C", "C", "C", "C", "C", "C", "C", "C", "C", "C", "C", "C", "C", "C", "C", "C", "C", "C", "C", "C", "C", "C", "C", "C", "C", "C", "C", "C", "C", "C", "C", "C", "C", "C", "C", "C", "C", "C", "C", "C", "C", "C", "C", "C", "C", "C", "C", "C", "C", "C", "C", "C", "C", "C", "C", "C", "C", "C", "C", "C", "C", "C", "C", "C", "C", "C", "C", "C", "C", "C", "C", "C", "C", "C", "C", "C", "C", "C", "C", "C", "C", "C", "C", "C", "C", "C", "C", "C", "C", "C", "C", "C", "C", "C", "C", "C", "C", "C", "C", "C", "C", "C", "C", "C", "C", "C", "C", "C", "C", "C", "C", "C", "C", "C", "C", "C", "C", "C", "C", "C", "C", "C", "C", "C", "C", "C", "C", "C", "C", "C", "C", "C", "C", "C", "C", "C", "C", "C", "C", "C", "C", "C", "C", "C", "C", "C", "C", "C", "C", "C", "H", "H", "H", "H", "H", "H", "H", "H", "In", "In", "In", "In", "In", "In", "In", "In", "In", "In", "In", "In", "In", "In", "In", "In", "In", "In"], "cartesian_positions_angstrom": [[0.45, 7.706, -16.693], [0.922, 1.484, -16.125], [0.024, 4.634, -16.016], [2.566, 6.767, -14.457], [0.007, 8.4, -13.497], [-0.03, 1.978, -13.112], [2.548, 3.565, -14.234], [2.48, 10.233, -13.209], [0.058, 5.245, -12.964], [3.802, 1.257, -9.822], [3.799, 8.813, -9.829], [1.229, 3.78, -9.834], [1.243, 1.27, -9.823], [3.796, 3.771, -9.826], [1.235, 6.294, -9.825], [3.8, 6.307, -9.826], [1.239, 8.811, -9.824], [4.228, 1.261, -8.818], [0.814, 1.261, -8.822], [0.809, 3.778, -8.827], [4.224, 8.804, -8.821], [4.229, 3.779, -8.821], [0.807, 8.809, -8.82], [4.226, 6.297, -8.822], [0.809, 6.294, -8.821], [3.874, 2.519, -8.011], [1.163, 2.523, -8.012], [3.873, 10.07, -8.016], [1.166, -0.0, -8.013], [3.871, 5.037, -8.012], [1.162, 7.554, -8.013], [3.869, 7.551, -8.012], [1.164, 5.032, -8.015], [2.517, 2.515, -7.205], [2.521, 10.069, -7.204], [2.515, 7.558, -7.202], [2.519, 5.035, -7.203], [5.036, 2.52, -7.024], [5.034, 10.074, -7.023], [-0.003, 7.555, -7.022], [5.035, 5.032, -7.023], [2.517, 8.814, -6.276], [2.515, 1.256, -6.277], [2.517, 6.297, -6.279], [2.519, 3.777, -6.275], [5.038, 3.775, -6.175], [5.033, 1.263, -6.174], [5.033, 8.812, -6.173], [-0.004, 6.291, -6.178], [3.758, 8.813, -5.336], [1.273, 3.779, -5.336], [1.274, 8.812, -5.338], [1.269, 1.259, -5.338], [1.269, 6.296, -5.339], [3.762, 1.257, -5.334], [3.767, 3.776, -5.336], [3.76, 6.293, -5.338], [3.764, 10.072, -4.447], [1.273, 5.038, -4.447], [3.764, 7.552, -4.447], [3.762, 5.035, -4.446], [3.763, 2.516, -4.446], [1.274, 2.521, -4.448], [1.273, -0.0, -4.447], [1.272, 7.554, -4.448], [2.518, 7.553, -3.561], [2.518, 0.0, -3.561], [2.518, 2.518, -3.561], [2.518, 5.036, -3.561], [0.0, 7.553, -3.561], [0.0, 0.0, -3.561], [0.0, 2.518, -3.561], [5.036, 5.036, -3.561], [2.518, 8.812, -2.67], [2.518, 1.259, -2.67], [2.518, 3.777, -2.67], [2.518, 6.294, -2.67], [0.0, 8.812, -2.67], [0.0, 1.259, -2.67], [5.036, 3.777, -2.67], [5.036, 6.294, -2.67], [3.777, 6.294, -1.78], [3.777, 8.812, -1.78], [3.777, 1.259, -1.78], [3.777, 3.777, -1.78], [1.259, 6.294, -1.78], [1.259, 8.812, -1.78], [1.259, 1.259, -1.78], [1.259, 3.777, -1.78], [3.777, 7.553, -0.89], [3.777, 10.071, -0.89], [3.777, 2.518, -0.89], [3.777, 5.036, -0.89], [1.259, 7.553, -0.89], [1.259, 10.071, -0.89], [1.259, 2.518, -0.89], [1.259, 5.036, -0.89], [0.0, 5.036, 0.0], [0.0, 7.553, 0.0], [0.0, 0.0, 0.0], [0.0, 2.518, 0.0], [2.518, 5.036, 0.0], [2.518, 7.553, 0.0], [2.518, 0.0, 0.0], [2.518, 2.518, 0.0], [0.0, 6.294, 0.89], [0.0, 8.812, 0.89], [0.0, 1.259, 0.89], [5.036, 3.777, 0.89], [2.518, 6.294, 0.89], [2.518, 8.812, 0.89], [2.518, 1.259, 0.89], [2.518, 3.777, 0.89], [1.259, 3.777, 1.78], [1.259, 6.294, 1.78], [1.259, 8.812, 1.78], [1.259, 1.259, 1.78], [3.777, 3.777, 1.78], [3.777, 6.294, 1.78], [3.777, 8.812, 1.78], [3.777, 1.259, 1.78], [1.259, 5.036, 2.67], [1.259, 7.553, 2.67], [1.259, 0.0, 2.67], [1.259, 2.518, 2.67], [3.777, 5.036, 2.67], [3.777, 7.553, 2.67], [3.777, 0.0, 2.67], [3.777, 2.518, 2.67], [2.518, 2.518, 3.561], [2.518, 5.036, 3.561], [2.518, 7.553, 3.561], [2.518, 0.0, 3.561], [5.036, 2.518, 3.561], [5.036, 5.036, 3.561], [5.036, 7.553, 3.561], [0.0, 0.0, 3.561], [2.513, 1.273, 4.447], [2.517, 3.764, 4.445], [-0.002, 8.798, 4.445], [2.516, 8.796, 4.45], [5.034, 6.307, 4.447], [-0.003, 3.765, 4.448], [2.515, 6.31, 4.449], [-0.004, 1.27, 4.446], [1.256, 6.309, 5.335], [3.776, 8.798, 5.336], [1.254, 8.802, 5.338], [3.774, 1.273, 5.336], [3.773, 3.763, 5.333], [1.254, 1.271, 5.335], [1.259, 3.768, 5.334], [3.777, 6.315, 5.338], [3.778, 10.068, 6.175], [3.773, 5.037, 6.17], [1.254, 0.003, 6.175], [1.256, 5.037, 6.176], [1.256, 7.552, 6.281], [3.775, 2.518, 6.273], [3.772, 7.559, 6.278], [1.254, 2.519, 6.275], [5.032, 5.037, 7.028], [2.515, 5.036, 7.025], [5.036, 10.072, 7.026], [2.512, 10.077, 7.024], [-0.008, 7.554, 7.204], [2.518, 7.558, 7.204], [5.031, 2.52, 7.203], [2.518, 2.521, 7.199], [-0.002, 6.198, 8.015], [-0.003, 1.166, 8.013], [5.034, 3.876, 8.017], [2.508, 6.199, 8.012], [-0.003, 8.912, 8.015], [2.515, 3.875, 8.012], [2.514, 1.171, 8.012], [2.515, 8.91, 8.012], [1.255, 4.23, 8.822], [1.254, 5.842, 8.82], [1.256, 0.812, 8.821], [3.77, 9.262, 8.824], [3.773, 5.849, 8.814], [3.773, 4.234, 8.819], [1.258, 9.268, 8.818], [3.771, 0.812, 8.822], [1.254, 3.804, 9.831], [1.257, 1.234, 9.831], [1.258, 6.272, 9.824], [3.782, 3.808, 9.821], [3.771, 1.235, 9.825], [1.266, 8.848, 9.826], [3.76, 8.848, 9.833], [3.765, 6.273, 9.818], [2.594, 7.382, 13.231], [5.104, 9.032, 13.373], [5.126, 2.36, 13.046], [2.604, 4.027, 13.335], [2.598, 0.667, 13.046], [5.125, 5.697, 13.202], [3.515, 8.757, 16.149], [1.084, 3.78, 16.958], [1.036, 7.096, 17.141], [1.071, 0.504, 15.981], [3.628, 2.318, 15.903], [3.56, 5.653, 15.929], [3.59, 4.835, 18.847], [5.026, 9.655, 18.826], [2.592, 1.267, 18.767], [0.604, 6.862, 20.177], [1.126, 0.496, 21.668], [0.974, 3.505, 20.184]]}, "structure_relaxed_in_r2scan": {"lattice_angstrom": [[5.035, 0.0, 0.0], [0.0, 10.071, 0.0], [-1.978, 0.902, 37.626]], "species": ["In", "In", "In", "In", "In", "In", "In", "In", "In", "H", "H", "H", "H", "H", "H", "H", "H", "C", "C", "C", "C", "C", "C", "C", "C", "C", "C", "C", "C", "C", "C", "C", "C", "C", "C", "C", "C", "C", "C", "C", "C", "C", "C", "C", "C", "C", "C", "C", "C", "C", "C", "C", "C", "C", "C", "C", "C", "C", "C", "C", "C", "C", "C", "C", "C", "C", "C", "C", "C", "C", "C", "C", "C", "C", "C", "C", "C", "C", "C", "C", "C", "C", "C", "C", "C", "C", "C", "C", "C", "C", "C", "C", "C", "C", "C", "C", "C", "C", "C", "C", "C", "C", "C", "C", "C", "C", "C", "C", "C", "C", "C", "C", "C", "C", "C", "C", "C", "C", "C", "C", "C", "C", "C", "C", "C", "C", "C", "C", "C", "C", "C", "C", "C", "C", "C", "C", "C", "C", "C", "C", "C", "C", "C", "C", "C", "C", "C", "C", "C", "C", "C", "C", "C", "C", "C", "C", "C", "C", "C", "C", "C", "C", "C", "C", "C", "C", "C", "C", "C", "C", "C", "C", "C", "C", "C", "C", "C", "C", "C", "C", "C", "C", "C", "C", "C", "H", "H", "H", "H", "H", "H", "H", "H", "In", "In", "In", "In", "In", "In", "In", "In", "In", "In", "In", "In", "In", "In", "In", "In", "In", "In"], "cartesian_positions_angstrom": [[0.523, 7.656, -16.356], [0.897, 1.323, -15.804], [-0.023, 4.653, -15.856], [2.608, 6.766, -14.164], [0.035, 8.477, -13.204], [0.02, 2.057, -12.75], [2.571, 3.511, -14.221], [2.546, 10.329, -12.944], [0.085, 5.269, -12.794], [3.797, 1.259, -9.834], [3.798, 8.812, -9.838], [1.238, 3.776, -9.839], [1.241, 1.262, -9.833], [3.797, 3.774, -9.837], [1.238, 6.294, -9.836], [3.797, 6.298, -9.838], [1.238, 8.813, -9.836], [4.226, 1.26, -8.827], [0.812, 1.259, -8.828], [0.811, 3.777, -8.832], [4.224, 8.809, -8.83], [4.226, 3.777, -8.829], [0.81, 8.812, -8.829], [4.225, 6.295, -8.831], [0.81, 6.294, -8.83], [3.868, 2.518, -8.019], [1.168, 2.519, -8.02], [3.869, 10.07, -8.021], [1.168, 0.0, -8.019], [3.868, 5.036, -8.021], [1.166, 7.554, -8.021], [3.867, 7.552, -8.02], [1.168, 5.034, -8.021], [2.517, 2.517, -7.211], [2.52, 10.071, -7.212], [2.516, 7.555, -7.212], [2.518, 5.035, -7.211], [5.036, 2.518, -7.029], [5.035, 10.072, -7.028], [-0.001, 7.554, -7.029], [5.036, 5.034, -7.03], [2.517, 8.813, -6.285], [2.517, 1.258, -6.285], [2.518, 6.295, -6.286], [2.518, 3.776, -6.285], [5.036, 3.776, -6.178], [5.035, 1.26, -6.177], [5.035, 8.812, -6.178], [-0.001, 6.293, -6.18], [3.762, 8.812, -5.34], [1.273, 3.778, -5.34], [1.273, 8.812, -5.34], [1.272, 1.259, -5.34], [1.272, 6.295, -5.342], [3.762, 1.258, -5.339], [3.763, 3.777, -5.34], [3.762, 6.294, -5.341], [3.763, 10.071, -4.45], [1.273, 5.037, -4.45], [3.763, 7.553, -4.45], [3.763, 5.036, -4.45], [3.763, 2.517, -4.45], [1.273, 2.518, -4.45], [1.273, -0.0, -4.45], [1.272, 7.553, -4.45], [2.518, 7.553, -3.561], [2.518, 0.0, -3.561], [2.518, 2.518, -3.561], [2.518, 5.036, -3.561], [0.0, 7.553, -3.561], [0.0, 0.0, -3.561], [0.0, 2.518, -3.561], [5.036, 5.036, -3.561], [2.518, 8.812, -2.67], [2.518, 1.259, -2.67], [2.518, 3.777, -2.67], [2.518, 6.294, -2.67], [0.0, 8.812, -2.67], [0.0, 1.259, -2.67], [5.036, 3.777, -2.67], [5.036, 6.294, -2.67], [3.777, 6.294, -1.78], [3.777, 8.812, -1.78], [3.777, 1.259, -1.78], [3.777, 3.777, -1.78], [1.259, 6.294, -1.78], [1.259, 8.812, -1.78], [1.259, 1.259, -1.78], [1.259, 3.777, -1.78], [3.777, 7.553, -0.89], [3.777, 10.071, -0.89], [3.777, 2.518, -0.89], [3.777, 5.036, -0.89], [1.259, 7.553, -0.89], [1.259, 10.071, -0.89], [1.259, 2.518, -0.89], [1.259, 5.036, -0.89], [0.0, 5.036, 0.0], [0.0, 7.553, 0.0], [0.0, 0.0, 0.0], [0.0, 2.518, 0.0], [2.518, 5.036, 0.0], [2.518, 7.553, 0.0], [2.518, 0.0, 0.0], [2.518, 2.518, 0.0], [0.0, 6.294, 0.89], [0.0, 8.812, 0.89], [0.0, 1.259, 0.89], [5.036, 3.777, 0.89], [2.518, 6.294, 0.89], [2.518, 8.812, 0.89], [2.518, 1.259, 0.89], [2.518, 3.777, 0.89], [1.259, 3.777, 1.78], [1.259, 6.294, 1.78], [1.259, 8.812, 1.78], [1.259, 1.259, 1.78], [3.777, 3.777, 1.78], [3.777, 6.294, 1.78], [3.777, 8.812, 1.78], [3.777, 1.259, 1.78], [1.259, 5.036, 2.67], [1.259, 7.553, 2.67], [1.259, 0.0, 2.67], [1.259, 2.518, 2.67], [3.777, 5.036, 2.67], [3.777, 7.553, 2.67], [3.777, 0.0, 2.67], [3.777, 2.518, 2.67], [2.518, 2.518, 3.561], [2.518, 5.036, 3.561], [2.518, 7.553, 3.561], [2.518, 0.0, 3.561], [5.036, 2.518, 3.561], [5.036, 5.036, 3.561], [5.036, 7.553, 3.561], [0.0, 0.0, 3.561], [2.516, 1.272, 4.45], [2.517, 3.763, 4.45], [0.0, 8.798, 4.45], [2.516, 8.798, 4.45], [5.035, 6.308, 4.45], [-0.0, 3.763, 4.451], [2.517, 6.308, 4.451], [-0.002, 1.272, 4.45], [1.258, 6.309, 5.34], [3.776, 8.799, 5.338], [1.258, 8.798, 5.341], [3.776, 1.271, 5.34], [3.776, 3.763, 5.339], [1.258, 1.272, 5.339], [1.259, 3.765, 5.34], [3.776, 6.31, 5.341], [3.776, 10.069, 6.178], [3.776, 5.036, 6.177], [1.258, -0.0, 6.177], [1.258, 5.037, 6.179], [1.258, 7.552, 6.287], [3.777, 2.517, 6.283], [3.775, 7.556, 6.285], [1.257, 2.518, 6.283], [5.034, 5.036, 7.03], [2.517, 5.035, 7.029], [5.036, 10.07, 7.029], [2.516, 10.072, 7.028], [-0.002, 7.554, 7.212], [2.518, 7.555, 7.213], [5.035, 2.518, 7.21], [2.517, 2.518, 7.207], [0.0, 6.203, 8.021], [-0.001, 1.168, 8.018], [5.036, 3.869, 8.02], [2.514, 6.202, 8.02], [-0.002, 8.904, 8.021], [2.516, 3.868, 8.019], [2.516, 1.17, 8.017], [2.518, 8.905, 8.021], [1.258, 4.225, 8.83], [1.257, 5.845, 8.832], [1.258, 0.812, 8.825], [3.775, 9.261, 8.832], [3.776, 5.847, 8.826], [3.776, 4.228, 8.825], [1.258, 9.263, 8.828], [3.774, 0.81, 8.824], [1.259, 3.798, 9.839], [1.259, 1.24, 9.833], [1.258, 6.272, 9.84], [3.776, 3.802, 9.833], [3.772, 1.237, 9.831], [1.26, 8.839, 9.838], [3.773, 8.839, 9.841], [3.773, 6.274, 9.834], [2.179, 7.438, 13.264], [4.744, 9.118, 13.656], [4.72, 2.338, 12.447], [2.178, 3.966, 13.404], [2.231, 0.688, 12.903], [4.664, 5.76, 13.042], [3.516, 8.774, 16.319], [1.301, 3.662, 17.072], [1.0, 7.184, 17.108], [1.22, 0.677, 15.842], [3.804, 2.358, 15.599], [3.514, 5.632, 15.96], [4.002, 4.739, 18.908], [5.252, 9.818, 18.838], [2.789, 1.283, 18.675], [0.912, 7.047, 20.103], [1.382, 0.452, 21.756], [1.332, 3.462, 20.238]]}}], "notes_on_the_results": {"notes": ["the relaxation of cell 3 stopped before it had settled, so those values aren't a fully relaxed interface's", "at hole barriers under 0.59 eV the Fermi level is inside r²SCAN's own valence band, whose holes may hold the barrier up", "in cells 2 and 3 the thin contact has sheared, changed its structure or lost its order, as most atoms in its middle have left its crystal's sites, and the interface energy includes what that gained", "the learned potential has this contact's own cell up to 4% from r²SCAN's, so its choice of cells, and the strain energy that the interface energy rests on, are less sure"]}, "run_times": ["structure search with the learned potential PET-MAD, 3 runs (150 to 230 atoms): 915 to 1,595 s each on 16 vCPUs (AMD EPYC, Intel Xeon).", "r²SCAN relaxation in our DFT code, 3 runs (150 to 230 atoms): 293 to 828 s each on 16 vCPUs (AMD EPYC, Intel Xeon).", "r²SCAN single point in our DFT code, 3 runs (150 to 230 atoms): 186 to 397 s each on 16 vCPUs (AMD EPYC)."]}